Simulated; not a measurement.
{"material": "amorphous SiO₂/largely crystalline HfO₂ with an oxide layer of 75% Sr and 25% Pr", "family": "dipole layers between amorphous silica and largely crystalline hafnia", "design": {"dopant": "Sr", "codopant": "Pr", "share": 25}, "added_cations_1e14_per_cm2": {"Pr": 1.81, "Sr": 5.44}, "method": "Learned potentials made this structure. NEP89 quenched the two films, and PET-MAD relaxed them, and then, with every mass set to 25 u, melted the middle of the stack at 5000 K, held it at 3200 K for 4.5 ps, cooled it to 1400 K in 9 ps and then to 100 K, and relaxed it. r²SCAN in our DFT code at 500 eV (PAW, Γ point, dipole correction) then relaxed it for up to 12 steps, towards 0.12 eV/Å. Atoms tagged 0 stayed where the potentials put them, and those tagged 2 moved as one body. The undoped stacks' and crystalline oxides' values were calculated beforehand in our DFT code, with the same PAW files. A threshold shift is the vacuum step of a blank, which is the same stack with a layer of HfO₂, less this stack's. The learned potential is poor for open 4f shells, so it melted La in place of Pr, and only the DFT relaxation tells the two apart. There Pr is trivalent, with its 4f electrons held in the core, so their levels are left out of the gap.", "check_against_measurements": "This method missed its check: for six elements, differences between mean shifts were 0.32 V off, where 0.25 was allowed and predicting no change gives 0.44. That supports a large change's direction, and not its size. The other quantities are unchecked. No measured shift was compared for Pr. Measured with Sr alone, in other stacks: the most negative of five caps of unknown dose (Kirsch et al., Applied Physics Letters, 2008), whose shifts were 0.25 to 0.6 V in size (Sivasubramani et al., VLSI Symposium 2007).", "limits": "There is no silicon channel, gate metal or fixed charge, and the layer was put at the interface by hand. The potentials have no explicit long-range electrostatics. PET-MAD's energies favour large dipoles more than r²SCAN's do, so it probably exaggerates differences between layers. The slab's free faces can set its gap. The melt's height is fixed by an assumed volume for each oxide, which the added thickness mostly repeats.", "note": "This is one small glass. Its step scatters from glass to glass by 0.6 to 1.2 V, depending on the layer, so only the mean of many is a prediction. A state's shares are as our DFT code divides it among the atoms, and another division would give other shares.", "caution": "Some of these results are doubtful; see the notes after them.", "zero_of_the_shifts": "The blank only adds HfO₂ to HfO₂, which should shift nothing, yet its vacuum step lies 0.26 ± 0.05 V from that of the stack with no layer, for an unknown cause. So the zero of these shifts is unsure by about that much, and those from the blank were mostly more negative than the measured ones.", "threshold_shift_of_all_cells_V": {"mean": -0.888, "standard_error": 0.077, "cells": 127, "mean_from_the_stack_with_no_layer": -0.621}, "r2SCAN": {"vacuum_step_hafnia_less_silica_eV": 0.315, "slab_gap_eV": 3.777, "highest_filled_state_shares": {"O": 0.94, "Si": 0.0, "Hf": 0.03, "Sr": 0.02, "Pr": 0.01}, "lowest_empty_state_shares": {"O": 0.66, "Si": 0.18, "Hf": 0.01, "Sr": 0.15, "Pr": 0.0}, "threshold_shift_V": -1.711, "largest_force_left_eV_per_angstrom": 0.063, "dopants": {"Pr": {"effective_coordination_number": 6.8, "oxygen_bond_angstrom": 2.492, "share_of_its_oxygens_on_Si": 0.36, "share_of_its_oxygens_on_Hf": 0.64}, "Sr": {"effective_coordination_number": 5.04, "oxygen_bond_angstrom": 2.538, "share_of_its_oxygens_on_Si": 0.5, "share_of_its_oxygens_on_Hf": 0.54}}, "Si_O_Si_bridges": 43, "oxygens_on_one_Si": 10, "O_O_bonds": 0}, "structure_from_the_learned_potentials": {"cell_angstrom": [10.5, 10.5, 29.0], "elements": "O O Si O Si O O O O O Si Si O O O O O O O Si O O Si O O O O O Si O O O O Si O Si O Si O O Si O O O Si O O O Si O Si Si Si Si Si O O O O O O O O O Si Si Si Si O Si O Si O O O Hf O O O O O O O Hf Hf O O O O O Hf Hf O O O O O O Hf Hf O O Hf O Hf O O Hf Hf O Hf Hf O O Hf O Hf O O Hf O O O O O O Hf O Hf O O Hf O O O Hf O Hf Hf O O Hf Hf O Sr Sr O O O Sr O Pr O Sr O Sr Sr O O Pr O", "tags": "11101100100001111100010011001010101110101001101101000000001100000111111121221212111222211121221111211111122112211222122221212222112211121122211211111111111111111", "positions_angstrom": [[2.238, 3.894, 12.585], [10.158, 4.719, 9.371], [2.094, 0.611, 9.44], [2.556, 7.418, 8.62], [10.304, 1.486, 11.344], [8.19, 2.436, 14.224], [2.048, 0.667, 7.793], [3.734, 3.728, 5.86], [1.611, 9.562, 9.749], [0.396, 8.59, 7.576], [4.088, 7.032, 8.27], [5.14, 9.681, 6.741], [4.251, 5.845, 7.182], [10.266, 0.066, 12.016], [5.282, 0.027, 11.864], [8.097, 4.134, 12.306], [0.095, 7.41, 9.818], [0.703, 5.723, 11.624], [7.866, 5.01, 7.47], [4.957, 4.532, 6.544], [5.914, 10.472, 7.942], [8.259, 10.478, 9.208], [1.022, 4.642, 8.433], [4.654, 8.32, 7.48], [6.283, 1.536, 10.093], [6.566, 8.905, 10.176], [7.579, 8.41, 7.771], [7.849, 2.363, 8.21], [9.152, 3.407, 13.359], [9.134, 9.117, 5.699], [10.349, 2.633, 12.519], [1.551, 3.405, 7.521], [7.123, 4.299, 9.839], [1.189, 8.236, 8.924], [7.046, 8.673, 12.754], [10.142, 5.947, 10.428], [4.704, 8.008, 11.699], [7.139, 3.821, 8.29], [3.361, 5.911, 11.609], [9.204, 5.132, 5.328], [2.129, 4.854, 11.357], [6.347, 9.361, 5.665], [3.873, 10.435, 6.068], [2.123, 4.708, 9.676], [5.914, 9.065, 11.717], [7.524, 7.031, 5.584], [6.095, 5.792, 11.759], [1.03, 1.585, 10.215], [2.306, 0.413, 6.21], [3.603, 0.94, 9.98], [7.704, 5.474, 5.922], [7.001, 9.549, 8.766], [0.225, 5.644, 5.715], [2.143, 3.384, 5.98], [7.676, 8.526, 6.146], [5.615, 3.677, 7.761], [6.231, 4.824, 5.515], [2.024, 1.841, 5.476], [4.929, 6.546, 9.536], [8.92, 1.968, 10.612], [0.423, 7.21, 5.259], [0.58, 5.734, 7.309], [1.295, 9.807, 5.544], [1.266, 4.502, 5.15], [0.193, 8.676, 5.984], [4.756, 6.517, 11.138], [7.451, 5.064, 11.204], [7.809, 1.513, 9.58], [8.616, 6.232, 10.919], [4.888, 1.335, 10.949], [4.724, 2.491, 12.005], [3.48, 9.453, 14.877], [9.234, 6.886, 22.015], [3.623, 7.99, 14.197], [7.484, 9.639, 23.788], [5.737, 8.35, 23.409], [1.764, 0.29, 18.034], [2.238, 4.366, 21.825], [4.057, 5.491, 20.273], [3.988, 1.956, 23.847], [9.351, 5.482, 18.067], [2.215, 5.886, 18.281], [7.376, 8.276, 19.747], [9.24, 3.107, 23.413], [0.486, 0.522, 22.314], [5.742, 4.358, 21.828], [0.49, 1.956, 23.842], [5.914, 10.374, 18.194], [0.341, 0.414, 20.199], [6.371, 2.604, 19.672], [9.235, 8.351, 23.407], [9.108, 9.433, 19.658], [3.981, 9.64, 23.783], [7.485, 7.198, 23.835], [3.962, 0.183, 20.188], [4.663, 0.075, 14.708], [0.346, 1.867, 16.322], [8.854, 2.832, 18.42], [7.486, 5.767, 22.308], [7.25, 1.388, 18.429], [7.56, 5.396, 20.091], [4.004, 5.906, 16.104], [5.474, 9.136, 19.62], [0.785, 3.226, 19.303], [2.135, 9.806, 19.746], [3.983, 7.2, 23.834], [3.986, 4.396, 23.78], [2.412, 4.475, 19.6], [0.175, 1.61, 18.216], [0.481, 9.641, 23.779], [3.984, 5.769, 22.308], [7.457, 6.827, 18.103], [6.374, 4.937, 17.842], [7.49, 1.954, 23.85], [3.986, 0.522, 22.321], [0.488, 4.397, 23.776], [3.519, 7.374, 17.449], [5.74, 9.609, 21.83], [2.236, 6.889, 22.011], [5.74, 3.104, 23.415], [2.239, 1.636, 22.026], [9.188, 8.075, 17.996], [5.736, 6.882, 22.018], [0.581, 8.398, 19.646], [2.233, 9.612, 21.825], [9.238, 4.361, 21.825], [2.239, 3.108, 23.411], [5.739, 1.633, 22.033], [4.88, 4.125, 16.5], [7.652, 0.338, 20.218], [9.236, 1.637, 22.029], [7.487, 0.519, 22.322], [0.455, 5.607, 20.159], [3.952, 3.621, 18.498], [6.342, 2.326, 16.804], [2.235, 8.352, 23.404], [3.474, 8.346, 19.269], [5.703, 4.38, 19.667], [0.485, 5.771, 22.303], [7.49, 4.395, 23.783], [9.23, 9.612, 21.828], [9.39, 4.303, 19.704], [0.362, 6.907, 18.335], [0.486, 7.201, 23.83], [2.122, 6.134, 14.384], [0.243, 9.698, 16.128], [3.631, 9.104, 16.514], [1.35, 7.55, 16.689], [3.792, 2.821, 15.494], [1.746, 2.104, 14.246], [7.638, 6.611, 16.168], [5.763, 2.023, 14.08], [2.043, 10.184, 14.673], [4.007, 0.98, 17.206], [9.845, 4.464, 14.358], [8.991, 8.837, 11.349], [5.992, 6.941, 14.494], [5.523, 7.539, 18.12], [9.11, 0.244, 18.041], [8.245, 4.146, 16.141], [6.137, 4.381, 14.972]]}, "structure_after_r2SCAN": {"cell_angstrom": [10.5, 10.5, 29.0], "elements": "O O Si O Si O O O O O Si Si O O O O O O O Si O O Si O O O O O Si O O O O Si O Si O Si O O Si O O O Si O O O Si O Si Si Si Si Si O O O O O O O O O Si Si Si Si O Si O Si O O O Hf O O O O O O O Hf Hf O O O O O Hf Hf O O O O O O Hf Hf O O Hf O Hf O O Hf Hf O Hf Hf O O Hf O Hf O O Hf O O O O O O Hf O Hf O O Hf O O O Hf O Hf Hf O O Hf Hf O Sr Sr O O O Sr O Pr O Sr O Sr Sr O O Pr O", "tags": "11101100100001111100010011001010101110101001101101000000001100000111111121221212111222211121221111211111122112211222122221212222112211121122211211111111111111111", "positions_angstrom": [[2.209, 3.8, 12.495], [10.156, 4.704, 9.362], [2.094, 0.614, 9.442], [2.556, 7.418, 8.62], [10.295, 1.48, 11.324], [8.13, 2.388, 14.17], [2.048, 0.667, 7.793], [3.734, 3.728, 5.86], [1.618, 9.563, 9.739], [0.396, 8.59, 7.576], [4.088, 7.032, 8.27], [5.14, 9.681, 6.741], [4.251, 5.845, 7.182], [10.252, 0.043, 11.954], [5.238, 0.021, 11.832], [8.102, 4.115, 12.275], [0.097, 7.399, 9.808], [0.707, 5.706, 11.61], [7.866, 5.01, 7.47], [4.957, 4.532, 6.544], [5.914, 10.472, 7.942], [8.266, 10.473, 9.19], [1.022, 4.642, 8.433], [4.654, 8.32, 7.48], [6.286, 1.506, 10.07], [6.559, 8.903, 10.17], [7.579, 8.41, 7.771], [7.849, 2.363, 8.21], [9.115, 3.37, 13.354], [9.134, 9.117, 5.699], [10.316, 2.597, 12.52], [1.551, 3.405, 7.521], [7.112, 4.306, 9.83], [1.189, 8.236, 8.924], [7.012, 8.685, 12.746], [10.145, 5.936, 10.419], [4.681, 7.998, 11.67], [7.139, 3.821, 8.29], [3.371, 5.874, 11.6], [9.204, 5.132, 5.328], [2.133, 4.834, 11.337], [6.347, 9.361, 5.665], [3.873, 10.435, 6.068], [2.13, 4.727, 9.65], [5.88, 9.065, 11.707], [7.524, 7.031, 5.584], [6.101, 5.797, 11.747], [1.019, 1.588, 10.194], [2.306, 0.413, 6.21], [3.599, 0.961, 9.966], [7.704, 5.474, 5.922], [7.001, 9.549, 8.766], [0.225, 5.644, 5.715], [2.143, 3.384, 5.98], [7.676, 8.526, 6.146], [5.615, 3.677, 7.761], [6.231, 4.824, 5.515], [2.024, 1.841, 5.476], [4.93, 6.535, 9.528], [8.921, 1.98, 10.589], [0.423, 7.21, 5.259], [0.58, 5.734, 7.309], [1.295, 9.807, 5.544], [1.266, 4.502, 5.15], [0.193, 8.676, 5.984], [4.752, 6.501, 11.13], [7.45, 5.058, 11.199], [7.811, 1.503, 9.572], [8.616, 6.224, 10.905], [4.89, 1.35, 10.936], [4.771, 2.525, 11.97], [3.413, 9.429, 14.815], [9.153, 6.842, 21.901], [3.545, 7.971, 14.126], [7.403, 9.594, 23.674], [5.656, 8.305, 23.295], [1.689, 0.264, 17.931], [2.157, 4.322, 21.711], [3.982, 5.446, 20.152], [3.907, 1.912, 23.733], [9.277, 5.427, 17.943], [2.143, 5.887, 18.19], [7.302, 8.228, 19.651], [9.159, 3.063, 23.299], [0.405, 0.478, 22.2], [5.661, 4.313, 21.714], [0.409, 1.912, 23.728], [5.859, 10.312, 18.056], [0.261, 0.376, 20.086], [6.208, 2.513, 19.515], [9.154, 8.306, 23.293], [9.034, 9.388, 19.553], [3.9, 9.596, 23.669], [7.404, 7.154, 23.721], [3.89, 0.167, 20.055], [4.617, 0.022, 14.658], [0.27, 1.865, 16.255], [8.761, 2.794, 18.337], [7.405, 5.723, 22.194], [7.18, 1.334, 18.307], [7.478, 5.339, 19.972], [3.921, 5.875, 16.03], [5.421, 9.118, 19.522], [0.703, 3.2, 19.217], [2.064, 9.773, 19.644], [3.902, 7.156, 23.72], [3.905, 4.351, 23.666], [2.329, 4.455, 19.494], [0.096, 1.584, 18.142], [0.4, 9.597, 23.665], [3.903, 5.725, 22.194], [7.377, 6.781, 18.015], [6.292, 4.887, 17.742], [7.409, 1.91, 23.736], [3.906, 0.478, 22.207], [0.407, 4.352, 23.662], [3.465, 7.349, 17.396], [5.659, 9.564, 21.716], [2.156, 6.844, 21.897], [5.659, 3.06, 23.301], [2.158, 1.592, 21.912], [9.1, 8.03, 17.9], [5.655, 6.838, 21.904], [0.52, 8.37, 19.494], [2.152, 9.568, 21.711], [9.157, 4.317, 21.711], [2.158, 3.064, 23.297], [5.658, 1.589, 21.919], [4.799, 4.107, 16.416], [7.559, 0.286, 20.093], [9.156, 1.592, 21.915], [7.406, 0.475, 22.208], [0.372, 5.587, 20.034], [3.848, 3.596, 18.367], [6.308, 2.292, 16.667], [2.154, 8.308, 23.29], [3.413, 8.316, 19.196], [5.622, 4.311, 19.574], [0.404, 5.727, 22.189], [7.41, 4.35, 23.669], [9.149, 9.567, 21.714], [9.323, 4.273, 19.6], [0.273, 6.864, 18.206], [0.405, 7.156, 23.716], [1.999, 6.158, 14.421], [0.191, 9.688, 16.063], [3.523, 9.071, 16.452], [1.236, 7.476, 16.531], [3.762, 2.767, 15.406], [1.705, 2.095, 14.232], [7.567, 6.557, 16.082], [5.718, 2.007, 14.087], [1.984, 10.172, 14.584], [3.937, 0.951, 17.156], [9.793, 4.427, 14.354], [8.966, 8.801, 11.38], [5.886, 6.906, 14.465], [5.451, 7.504, 18.016], [9.046, 0.201, 17.935], [8.14, 4.093, 16.105], [6.058, 4.367, 14.889]]}, "notes_on_the_results": {"known_limit": "Where our DFT code holds a lanthanide's 4f shell in the core, it uses pslibrary's PAW files with an added f projector. That projector was set by agreement with VASP, so a repeat in VASP isn't wholly independent. "}, "run_times": ["melt and quench of 2 cells with the learned potential PET-MAD, 64 runs (161 atoms): 2,069 to 5,123 s each on 4 vCPUs (AMD EPYC, Intel Xeon).", "r²SCAN relaxation in our DFT code, 127 runs (161 atoms): 134 to 1,292 s each on 16 vCPUs (AMD EPYC, Intel Xeon).", "HSE06 single point in our DFT code, 4 runs (161 atoms): 418 to 782 s each on 16 vCPUs (AMD EPYC, Intel Xeon)."]}